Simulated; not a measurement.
{"formula": "RbBS3", "space_group": "P2_1/c", "property": "doping limits", "method": {"name": "r²SCAN supercells of the charged native defects, at one k-point, corrected for their size, and set against HSE06's band edges", "program": "VASP 6.6.1, with our DFT code for the band edges and the permittivity, and pydefect 0.10.1 for the correction", "known_error": "Where two crystals' limits differed by 0.75 eV or more, the one with the lower value had reached the higher measured carrier density in 26 of 26 p-type pairs, mostly against three oxides, and 36 of 47 n-type ones, and in wide gaps the limits can be too hopeful by 0.7 eV or more."}, "notes": ["The limits are from vacancies of Rb, B and S; interstitial Rb, B and S; the antisites Rb on B, Rb on S, B on Rb, B on S, S on Rb and S on B. Net charges are in brackets, with any spin. The elements' usual charges are no guide here, so each is taken with its electrons paired at growing charges of both signs, up to one that is too great for it, and beyond 4 only as far as its ions' full charges lead. One that involves only Rb keeps its usual charge, though. Unpaired electrons are tried where one of those states has a level for them. A listed state needn't be the defect's stable one anywhere in the gap, and at a high charge may include carriers that the host traps beside it. A defect that rebuilds its bonds in a way that wasn't calculated may cost less, which would make a limit too hopeful. The supercell has 60 atoms, and its images lie 10.3 Å apart. There, at one mean-value k-point, away from Γ, VASP relaxed 146 defect structures with PBEsol, and then, with r²SCAN, each defect's best at each charge that it held. A relaxation stops, often at its first step in the second functional, once it is predicted to gain under 4 meV more in the first or 8 meV in the second, and that gain is counted. One that runs out of steps may have up to 50 meV left. The size correction (after Kumagai and Oba) uses a static permittivity of 5.9 to 9.0 by axis.", "A limit is the Fermi level at which the first of these native defects costs nothing, and says nothing of whether a dopant dissolves or is shallow.", "The remaining notes are on the crystal's structure and ground state.", "The gap in r²SCAN is typically 20 to 30% too narrow, by our tests."], "caution": "Some of these results are doubtful; see the notes after them.", "structure": {"cell": {"a": 7.128, "b": 11.925, "c": 5.83, "beta": 105.04}, "sites": [["Rb", "4e", 0.2412, 0.0802, 0.2976], ["B", "4e", 0.2084, 0.7317, 0.1839], ["S", "4e", 0.0557, 0.6962, 0.8731], ["S", "4e", 0.31, 0.5972, 0.348], ["S", "4e", 0.4337, 0.6772, 0.6689]], "relaxed_in": "r²SCAN", "starting_structure": "a measured one from the Crystallography Open Database"}, "values": {"host_band_gap_eV": 3.47, "p_type_limit_above_valence_band_eV": -0.28, "n_type_limit_below_conduction_band_eV": null, "growth_for_these_limits": "the best for each doping", "are_only_lower_bounds": true}, "ground_state": {"method": "r²SCAN", "program": "our DFT code", "energy_above_hull_meV_per_atom": 0, "magnetic_order": "none"}, "notes_on_the_results": {"notes": ["Aligned by the mean electrostatic potential, HSE06's valence-band top lies 0.46 eV below r²SCAN's, and its conduction-band bottom 0.32 eV above r²SCAN's, whose gap is 2.69 eV with the supercell's settings. The chemical potentials are bounded by the crystal's competing phases, calculated in our DFT code with r²SCAN at 0 K. Any lower form of its own formula is ignored.", "p-type limit: −0.28 eV, counted from the valence-band top into the gap, and so inside the band. Only with the Fermi level there would the S vacancy (2+) and interstitial B (+) cost nothing. In a gap this wide, the error in that edge leaves it open whether p-type doping is hindered. This is in the growth that favours p-type doping most, with chemical potentials, counted from the elements at 0 K, of −2.46 eV for Rb, −1.46 eV for B and −0.10 eV for S, in equilibrium with solid Rb₂B₂S₇ (structure by analogy). The limit depends on how stable solid Rb₂B₂S₇ really is, for which only a predicted structure was used.", "In that growth, with the Fermi level at the valence-band top, the formation energies, in the order in which the donors would pin it, are 0.57 eV for the S vacancy (2+), 0.28 eV for interstitial B (+), 1.94 eV for Rb on S (3+), 0.70 eV for interstitial S (+, spin 1/2), 2.22 eV for S on B (3+), 1.71 eV for Rb on S (2+, spin 1/2), 2.64 eV for interstitial B (3+), 0.91 eV for the S vacancy (+, spin 1/2), 1.83 eV for interstitial S (2+), 2.81 eV for Rb on B (3+, spin 1/2), 0.98 eV for Rb on S (+), 4.40 eV for Rb on B (4+), 1.14 eV for the B vacancy (+), 2.34 eV for S on B (2+, spin 1/2), 1.19 eV for interstitial Rb (+), 1.36 eV for S on Rb (+), 2.74 eV for interstitial B (2+, spin 1/2), 1.71 eV for S on B (+) and 2.13 eV for B on S (+). Where a defect costs more at a greater charge, by these energies it never takes that charge with the Fermi level in the gap. For Rb on B (2+) and B on Rb (2+) there is only a rough estimate from PBEsol, by which each would pin the Fermi level later. Around the S vacancy (2+), its 2 nearest B (at first 1.90 to 1.94 Å away) move by 0.4 to 0.8 Å outwards.", "n-type limit: not settled, since the whole cell rearranged around one form of S on Rb (3−), which might pin first. The structures that did settle put it at 1.46 eV or more, counted from the conduction-band bottom into the gap. With the Fermi level at that value, the Rb vacancy (−) costs nothing. This is with chemical potentials, counted from the elements at 0 K, of −2.22 eV for Rb, −1.63 eV for B and −0.12 eV for S, in equilibrium with solid RbBS₂ from the Materials Project and solid Rb₂S₅ from the Materials Project.", "In that growth, with the Fermi level at the conduction-band bottom, the formation energies, in the order in which the acceptors would pin it, are −1.46 eV for the Rb vacancy (−), −1.81 eV for the B vacancy (2−, spin 1/2), −2.66 eV for the B vacancy (3−), −1.76 eV for the S vacancy (2−), −0.81 eV for the B vacancy (−), −2.40 eV for S on Rb (3−), −1.58 eV for S on Rb (2−, spin 1/2), −1.45 eV for interstitial S (2−), −1.85 eV for S on B (3−), −1.08 eV for S on B (2−, spin 1/2), −1.43 eV for Rb on S (3−), −0.48 eV for S on Rb (−), −0.36 eV for the S vacancy (−, spin 1/2), −0.29 eV for interstitial S (−, spin 1/2), −0.48 eV for Rb on B (2−), −0.09 eV for S on B (−), −0.17 eV for Rb on S (2−, spin 1/2), 0.11 eV for interstitial B (2−, spin 1/2), 0.45 eV for B on Rb (2−), 0.39 eV for Rb on S (−), 1.44 eV for B on S (3−), 0.50 eV for interstitial B (−), 2.28 eV for B on S (2−, spin 1/2), 2.36 eV for B on Rb (−, spin 1/2) and 3.32 eV for B on S (−). For the S vacancy (4−), interstitial B (3−), interstitial S (4−), interstitial S (3−), Rb on B (4−), Rb on B (−), a lower form of Rb on S (3−), B on Rb (4−), a lower form of B on S (3−) and S on B (5−) there is only a rough estimate from PBEsol, by which each would pin the Fermi level later. Around the Rb vacancy (−), its 10 nearest S (at first 3.39 to 3.80 Å away) move about 0.05 Å outwards, and its nearest B (at first 3.71 Å away) moves about 0.05 Å outwards.", "HSE06 often falls short in a gap this wide. DD-RSH-CAM, a hybrid whose exact exchange follows the crystal's screening in r²SCAN, puts the band edges 4.7 eV apart, by our DFT code and without spin–orbit coupling. With its edges in place of HSE06's, the same defects would give a p-type limit of 0.35 eV. In our tests on four oxides and nitrides, published n-type limits lay within about 0.2 eV of DD-RSH-CAM's, and three p-type ones between the two hybrids'.", "The B vacancy (3+), the B vacancy (2+), the S vacancy (4+), the S vacancy (3+), interstitial S (4+), interstitial S (3+), B on Rb (4+), B on Rb (3+), B on S (3+), B on S (2+), S on Rb (3+) and S on Rb (2+) are left out, since each doesn't hold that charge here, and takes electrons from the valence band or from distant atoms. Whether a defect holds a charge was tested only in PBEsol or r²SCAN, so a state that is left out might be held with the Fermi level between r²SCAN's band edge and HSE06's. The p-type limit lies beyond r²SCAN's own band edge, so such a state could pin the Fermi level sooner. A hole or an electron in a wide orbital that is made of a band's own states is taken to move with that band's edge from r²SCAN to HSE06. The formation energies above include that change, which is 0.92 eV for interstitial S (2+), 0.92 eV for Rb on B (4+) and 0.46 eV for S on B (2+, spin 1/2).", "A self-trapped hole in the perfect crystal, which isn't counted here, costs nothing with the Fermi level 0.26 eV above the valence-band top, so by this method it pins the Fermi level there first."]}, "run_times": {"this_property": ["Our DFT code, r²SCAN single point (20 atoms, 24 k-points): 10 s on 4 vCPUs (Intel Xeon).", "Our DFT code, HSE06 single point with band energies (20 atoms, 24 k-points, bands at 4 k-points): 93 s on 32 vCPUs (AMD EPYC).", "Our DFT code, r²SCAN single point with band energies (20 atoms, 40 k-points, bands at 4 k-points): 23 s on 4 vCPUs (AMD EPYC).", "Our DFT code, r²SCAN DFPT Γ-point phonons, permittivity and Born charges with their ground state (20 atoms, 40 k-points, further k-points of its own for the field's response): 43 s on 16 vCPUs (AMD EPYC).", "pydefect, finite-size charge corrections, 190 runs: 2 to 4 s each on 4 vCPUs, summing to 7.7 min.", "Our DFT code, r²SCAN DFPT permittivity and Born charges with their ground state (20 atoms, 40 k-points, further k-points of its own for the field's response): 20 s on 16 vCPUs (AMD EPYC).", "Our DFT code, RPA@r²SCAN dielectric matrix at one q-point with its ground state (20 atoms, 2 k-points, 1,997 empty bands, 150 eV screening cutoff): 2.2 min on 16 vCPUs (Intel Xeon).", "Our DFT code, DD-RSH-CAM single point (20 atoms, 24 k-points): 58 s on 32 vCPUs (AMD EPYC).", "Our DFT code, DD-RSH-CAM's screened stand-in single point with band energies (20 atoms, 24 k-points, bands at 4 k-points): 93 s on 32 vCPUs (Intel Xeon).", "Its runs, timed or not, include those on the perfect crystal, and any on an element, but not those behind its hull of competing phases."]}}